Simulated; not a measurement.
{"series": "Wet etching by water, with 3 further water molecules: A bond under the dimer of a nine-atom cage cut from Si(100) and capped with H", "what_changes": "the centre's groups", "about": "These values are gathered from the members' own records, and the series may have further members that aren't given here. A pair of members is compared in the methods that have both. The methods disagree on it if two put it in opposite orders, each by more than any stated margin, and it's otherwise too close to tell if one is within that margin. Signs are counted likewise. A percentage is null where the mean size is within the margin. Agreement between methods doesn't show that they're right.", "quantities": [{"quantity": "the free-energy barrier at 25 °C, in kJ/mol, as the largest rise from the separate reactants, their complex or an intermediate", "methods_and_checks": ["Each cluster is a free molecule, whose name gives the bond that breaks after a dash, or as atoms 1 and 2 of its SMILES, and one step's rate isn't a film's etch rate. The functionals' values are def2-TZVPD single points by PySCF 2.15.1, in SMD water unless another continuum is named, on B3LYP-D4's structures, which a learned potential proposed, and with B3LYP-D4's vibrations. Any CCSD(T) is Psi4 1.11's DLPNO, with MP2's correction to the basis limit and ωB97M-V's solvation. The separate reactants are the cluster alone, and the etchant with its waters, each at 1 mol/L but for water, which is pure. Every method's barrier is along the path whose top is the lowest found by ωB97M-V, though it may start from a minimum beside that path, and every method's highest free energy is on that same path, which needn't be the lowest by the other methods. These calculations missed their check against measurements. ωB97M-V's barriers are 13 kJ/mol (17%) off on average for molecules in water, and order 49 of 53 clearly different pairs rightly, but its differences are about as far off as the measured ones are large. Against films' etch rates it's 27 kJ/mol (30%) off for Si, Ge and their compounds, and 44 (54%) too low for metals' oxides. It orders only 24 of 35 clear pairs of films rightly, and wrongly makes nitride faster than silica in dilute HF, and Ge slower than Si in H₂O₂."], "members": [{"member": "SiH–Si under the dimer of a nine-atom cage cut from Si(100) and capped with H", "note": "Direct. Its record lists a doubt.", "ωB97M-V": 128.7, "PBE0-D3(BJ)": 127.3, "r²SCAN-D4": 124.1, "LC-ωPBE-D3(BJ)": 140.7, "ωB97M-V in C-PCM": 142.0}, {"member": "Si(OH)–Si under the dimer of a nine-atom cage cut from Si(100) and capped with H", "note": "Direct.", "ωB97M-V": 90.7, "PBE0-D3(BJ)": 90.3, "r²SCAN-D4": 87.9, "LC-ωPBE-D3(BJ)": 106.1, "ωB97M-V in C-PCM": 100.6}, {"member": "SiF–Si under the dimer of a nine-atom cage cut from Si(100) and capped with H", "note": "Direct.", "ωB97M-V": 93.4, "PBE0-D3(BJ)": 96.0, "r²SCAN-D4": 88.1, "LC-ωPBE-D3(BJ)": 108.8, "ωB97M-V in C-PCM": 107.0}], "agreement": {"margin": 4.0, "all methods": {"on_each_member's_sign": {"agree": 3, "disagree": 0}, "on_each_pair's_order": {"agree": 2, "disagree": 0, "too_close_to_tell": 1}}, "PBE0-D3(BJ) against ωB97M-V": {"on_each_member's_sign": {"agree": 3, "disagree": 0}, "on_each_pair's_order": {"agree": 2, "disagree": 0, "too_close_to_tell": 1}, "mean_difference": 0.267, "mean_absolute_difference_as_percent_of_the_mean_size": 1.4, "mean_absolute_difference_in_changes_between_members_as_percent_of_their_mean_size": 10.5}, "r²SCAN-D4 against ωB97M-V": {"on_each_member's_sign": {"agree": 3, "disagree": 0}, "on_each_pair's_order": {"agree": 2, "disagree": 0, "too_close_to_tell": 1}, "mean_difference": -4.23, "mean_absolute_difference_as_percent_of_the_mean_size": 4.1, "mean_absolute_difference_in_changes_between_members_as_percent_of_their_mean_size": 6.6}, "LC-ωPBE-D3(BJ) against ωB97M-V": {"on_each_member's_sign": {"agree": 3, "disagree": 0}, "on_each_pair's_order": {"agree": 2, "disagree": 0, "too_close_to_tell": 1}, "mean_difference": 14.3, "mean_absolute_difference_as_percent_of_the_mean_size": 13.7, "mean_absolute_difference_in_changes_between_members_as_percent_of_their_mean_size": 8.9}, "ωB97M-V in C-PCM against ωB97M-V": {"on_each_member's_sign": {"agree": 3, "disagree": 0}, "on_each_pair's_order": {"agree": 2, "disagree": 0, "too_close_to_tell": 1}, "mean_difference": 12.3, "mean_absolute_difference_as_percent_of_the_mean_size": 11.8, "mean_absolute_difference_in_changes_between_members_as_percent_of_their_mean_size": 9.7}}}, {"quantity": "the path's highest free energy above the separate reactants at 25 °C, in kJ/mol", "methods_and_checks": ["Each cluster is a free molecule, whose name gives the bond that breaks after a dash, or as atoms 1 and 2 of its SMILES, and one step's rate isn't a film's etch rate. The functionals' values are def2-TZVPD single points by PySCF 2.15.1, in SMD water unless another continuum is named, on B3LYP-D4's structures, which a learned potential proposed, and with B3LYP-D4's vibrations. Any CCSD(T) is Psi4 1.11's DLPNO, with MP2's correction to the basis limit and ωB97M-V's solvation. The separate reactants are the cluster alone, and the etchant with its waters, each at 1 mol/L but for water, which is pure. Every method's barrier is along the path whose top is the lowest found by ωB97M-V, though it may start from a minimum beside that path, and every method's highest free energy is on that same path, which needn't be the lowest by the other methods. These calculations missed their check against measurements. ωB97M-V's barriers are 13 kJ/mol (17%) off on average for molecules in water, and order 49 of 53 clearly different pairs rightly, but its differences are about as far off as the measured ones are large. Against films' etch rates it's 27 kJ/mol (30%) off for Si, Ge and their compounds, and 44 (54%) too low for metals' oxides. It orders only 24 of 35 clear pairs of films rightly, and wrongly makes nitride faster than silica in dilute HF, and Ge slower than Si in H₂O₂."], "members": [{"member": "SiH–Si under the dimer of a nine-atom cage cut from Si(100) and capped with H", "ωB97M-V": 128.7, "PBE0-D3(BJ)": 127.3, "r²SCAN-D4": 124.1, "LC-ωPBE-D3(BJ)": 140.7, "ωB97M-V in C-PCM": 142.0}, {"member": "Si(OH)–Si under the dimer of a nine-atom cage cut from Si(100) and capped with H", "ωB97M-V": 90.7, "PBE0-D3(BJ)": 90.3, "r²SCAN-D4": 87.9, "LC-ωPBE-D3(BJ)": 106.1, "ωB97M-V in C-PCM": 100.6}, {"member": "SiF–Si under the dimer of a nine-atom cage cut from Si(100) and capped with H", "ωB97M-V": 93.4, "PBE0-D3(BJ)": 96.0, "r²SCAN-D4": 88.1, "LC-ωPBE-D3(BJ)": 108.8, "ωB97M-V in C-PCM": 107.0}], "agreement": {"margin": 4.0, "all methods": {"on_each_member's_sign": {"agree": 3, "disagree": 0}, "on_each_pair's_order": {"agree": 2, "disagree": 0, "too_close_to_tell": 1}}, "PBE0-D3(BJ) against ωB97M-V": {"on_each_member's_sign": {"agree": 3, "disagree": 0}, "on_each_pair's_order": {"agree": 2, "disagree": 0, "too_close_to_tell": 1}, "mean_difference": 0.267, "mean_absolute_difference_as_percent_of_the_mean_size": 1.4, "mean_absolute_difference_in_changes_between_members_as_percent_of_their_mean_size": 10.5}, "r²SCAN-D4 against ωB97M-V": {"on_each_member's_sign": {"agree": 3, "disagree": 0}, "on_each_pair's_order": {"agree": 2, "disagree": 0, "too_close_to_tell": 1}, "mean_difference": -4.23, "mean_absolute_difference_as_percent_of_the_mean_size": 4.1, "mean_absolute_difference_in_changes_between_members_as_percent_of_their_mean_size": 6.6}, "LC-ωPBE-D3(BJ) against ωB97M-V": {"on_each_member's_sign": {"agree": 3, "disagree": 0}, "on_each_pair's_order": {"agree": 2, "disagree": 0, "too_close_to_tell": 1}, "mean_difference": 14.3, "mean_absolute_difference_as_percent_of_the_mean_size": 13.7, "mean_absolute_difference_in_changes_between_members_as_percent_of_their_mean_size": 8.9}, "ωB97M-V in C-PCM against ωB97M-V": {"on_each_member's_sign": {"agree": 3, "disagree": 0}, "on_each_pair's_order": {"agree": 2, "disagree": 0, "too_close_to_tell": 1}, "mean_difference": 12.3, "mean_absolute_difference_as_percent_of_the_mean_size": 11.8, "mean_absolute_difference_in_changes_between_members_as_percent_of_their_mean_size": 9.7}}}, {"quantity": "the free energy of the whole reaction with the neutral reagent, between separate molecules with no explicit water at 25 °C, in kJ/mol", "methods_and_checks": ["Each cluster is a free molecule, whose name gives the bond that breaks after a dash, or as atoms 1 and 2 of its SMILES, and one step's rate isn't a film's etch rate. The functionals' values are def2-TZVPD single points by PySCF 2.15.1, in SMD water unless another continuum is named, on B3LYP-D4's structures, which a learned potential proposed, and with B3LYP-D4's vibrations. Any CCSD(T) is Psi4 1.11's DLPNO, with MP2's correction to the basis limit and ωB97M-V's solvation. The separate reactants are the cluster alone, and the etchant with its waters, each at 1 mol/L but for water, which is pure.", "Against eight measured equilibria, ωB97M-V's net reactions are 28 kJ/mol (109%) too favourable for the four in which HF replaces a borate's OH, and 6 (47%) off on average for the rest."], "members": [{"member": "SiH–Si under the dimer of a nine-atom cage cut from Si(100) and capped with H", "ωB97M-V": -38.3, "PBE0-D3(BJ)": -21.0, "r²SCAN-D4": -33.9, "LC-ωPBE-D3(BJ)": -26.2, "CCSD(T)": -28.6, "ωB97M-V in C-PCM": -38.5}, {"member": "Si(OH)–Si under the dimer of a nine-atom cage cut from Si(100) and capped with H", "ωB97M-V": -75.4, "PBE0-D3(BJ)": -54.2, "r²SCAN-D4": -69.8, "LC-ωPBE-D3(BJ)": -62.3, "CCSD(T)": -65.6, "ωB97M-V in C-PCM": -79.2}, {"member": "SiF–Si under the dimer of a nine-atom cage cut from Si(100) and capped with H", "ωB97M-V": -74.4, "PBE0-D3(BJ)": -53.9, "r²SCAN-D4": -68.5, "LC-ωPBE-D3(BJ)": -62.4, "CCSD(T)": -64.4, "ωB97M-V in C-PCM": -77.4}], "agreement": {"margin": 4.0, "all methods": {"on_each_member's_sign": {"agree": 3, "disagree": 0}, "on_each_pair's_order": {"agree": 2, "disagree": 0, "too_close_to_tell": 1}}, "PBE0-D3(BJ) against ωB97M-V": {"on_each_member's_sign": {"agree": 3, "disagree": 0}, "on_each_pair's_order": {"agree": 2, "disagree": 0, "too_close_to_tell": 1}, "mean_difference": 19.7, "mean_absolute_difference_as_percent_of_the_mean_size": 31.4, "mean_absolute_difference_in_changes_between_members_as_percent_of_their_mean_size": 10.5}, "r²SCAN-D4 against ωB97M-V": {"on_each_member's_sign": {"agree": 3, "disagree": 0}, "on_each_pair's_order": {"agree": 2, "disagree": 0, "too_close_to_tell": 1}, "mean_difference": 5.3, "mean_absolute_difference_as_percent_of_the_mean_size": 8.5, "mean_absolute_difference_in_changes_between_members_as_percent_of_their_mean_size": 4.0}, "LC-ωPBE-D3(BJ) against ωB97M-V": {"on_each_member's_sign": {"agree": 3, "disagree": 0}, "on_each_pair's_order": {"agree": 2, "disagree": 0, "too_close_to_tell": 1}, "mean_difference": 12.4, "mean_absolute_difference_as_percent_of_the_mean_size": 19.8, "mean_absolute_difference_in_changes_between_members_as_percent_of_their_mean_size": 3.0}, "CCSD(T) against ωB97M-V": {"on_each_member's_sign": {"agree": 3, "disagree": 0}, "on_each_pair's_order": {"agree": 2, "disagree": 0, "too_close_to_tell": 1}, "mean_difference": 9.83, "mean_absolute_difference_as_percent_of_the_mean_size": 15.7, "mean_absolute_difference_in_changes_between_members_as_percent_of_their_mean_size": 0.8}, "ωB97M-V in C-PCM against ωB97M-V": {"on_each_member's_sign": {"agree": 3, "disagree": 0}, "on_each_pair's_order": {"agree": 2, "disagree": 0, "too_close_to_tell": 1}, "mean_difference": -2.33, "mean_absolute_difference_as_percent_of_the_mean_size": 3.7, "mean_absolute_difference_in_changes_between_members_as_percent_of_their_mean_size": 9.7}}}]}